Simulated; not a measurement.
{"formula": "K2OsO2Br4", "space_group": "I4/mmm", "property": "Bader charges", "method": {"name": "r²SCAN+rVV10, with Bader's analysis of the density", "program": "our DFT code", "known_error": "In our tests on over 100 crystals, our DFT code's and VASP's mean charges of an element differed by 0.01 e in the median, and by about 0.3 e at most, in perchlorates, where our DFT code's match a calculation with all the electrons."}, "notes": ["A Bader charge is not an oxidation state: in a salt it's usually smaller, and in an alloy it also counts how the atoms share the space.", "Our own script averages the atoms' charges, and gives any maximum of the density on a bond between two like atoms of a non-metal or metalloid to those atoms.", "The values leave out spin–orbit coupling.", "The remaining notes are on the crystal's structure and ground state.", "The gap in r²SCAN+rVV10 is typically 20 to 30% too narrow, by our tests."], "values": {"mean_charges_e": {"K": 0.86, "Os": 1.9, "O": -0.81, "Br": -0.5}, "mean_basin_volumes_Å3": {"K": 21.1, "Os": 13.0, "O": 18.3, "Br": 35.0}}, "structure": {"cell": {"a": 7.365, "c": 8.572}, "sites": [["K", "4d", 0, 0.5, 0.25], ["Os", "2a", 0, 0, 0], ["O", "4e", 0, 0, 0.2022], ["Br", "8h", 0.2455, 0.2455, 0]], "relaxed_in": "r²SCAN+rVV10", "starting_structure": "a calculated one, made by putting other elements into a structure from the Materials Project or the Crystallography Open Database and relaxing it with the learned potential PET-OMat"}, "ground_state": {"method": "r²SCAN+rVV10", "program": "our DFT code", "energy_above_hull_meV_per_atom": 35, "magnetic_order": "none"}, "run_times": {"this_property": ["Our DFT code, r²SCAN+rVV10 single point with Bader charges (9 atoms, 192 k-points): 16 s on 4 vCPUs (Intel Xeon)."]}}